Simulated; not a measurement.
{"formula": "Sr4LaO(BO3)3", "space_group": "Cm", "property": "phonon spectrum", "method": {"name": "harmonic phonons by finite displacements in r²SCAN", "program": "The DFT code for the forces and phonopy 4.13 for the interpolation, with our own scripts for the force constants and sums", "known_error": "In our tests of r²SCAN on insulators without moments, the highest optical frequency at Γ, without any longitudinal shift, was typically 1.3% from the measured one (91 crystals) and the entropy at 298 K 1.2% (62), with nine in ten within about 6 and 4%, but one soft polar mode was 30% too low."}, "notes": ["The force constants are from frozen waves at 6 distinct wavevectors, on a superlattice that is at least 7 Å across.", "The LO–TO splitting is from Born charges and ε∞ found by perturbation theory with r²SCAN.", "The optical frequencies at Γ are without the shift of the longitudinal modes.", "On a superlattice under 10 Å across the displacements may be off by 5% or more, since it has few of the long waves on which they rest.", "The sums over the modes are given whether or not the crystal survives to each temperature, and leave out anharmonicity and thermal expansion.", "An instability between the calculated wavevectors could be missed, as could a weak one to a uniform strain.", "The Debye temperature is that of a Debye spectrum with the same mean frequency, and can lie far from the usual one, which rests on the sound waves.", "The dispersion's lines are in the reciprocal axes of the conventional cell, and run from Γ up to the wave that doubles the primitive cell. A point with * is interpolated, which is least sure for the lowest branches, and can make a real mode imaginary. At ζ = 0 the longitudinal modes have their shift for that direction. On a superlattice under 10 Å across, a low mode with * can be off by half or more, as one was in our test of HfVGe.", "Wavevectors q are in the reciprocal axes of the conventional cell. After ≡ comes the shortest equivalent one.", "The remaining notes are on the crystal's structure and ground state.", "The gap in r²SCAN is typically 20 to 30% too narrow, by our tests."], "structure": {"cell": {"a": 8.447, "b": 16.645, "c": 3.819, "beta": 101.97}, "sites": [["Sr", "4b", 0, 0.1126, 0], ["Sr", "4b", 0.117, 0.3171, 0.3282], ["La", "2a", 0.3605, 0, 0.6739], ["B", "2a", 0.7344, 0, 0.3733], ["B", "4b", 0.3092, 0.1928, 0.7549], ["O", "2a", 0.1956, 0, 0.0952], ["O", "2a", 0.5665, 0, 0.2866], ["O", "4b", 0.1587, 0.1699, 0.5666], ["O", "4b", 0.3182, 0.4281, 0.417], ["O", "4b", 0.3275, 0.264, 0.9432], ["O", "4b", 0.4427, 0.1442, 0.7507]], "relaxed_in": "r²SCAN", "starting_structure": "a calculated one from the Open Quantum Materials Database"}, "values": {"has_imaginary_modes": false, "highest_frequency_cm-1": 1327, "optical_frequencies_at_gamma_cm-1": [51, 71, 82, 85, 92, 98, 101, 116, 132, 149, 158, 162, 177, 187, 192, 198, 207, 207, 216, 225, 225, 229, 251, 252, 262, 272, 274, 276, 287, 300, 307, 345, 418, 578, 580, 584, 595, 601, 610, 743, 756, 757, 918, 920, 921, 1199, 1228, 1246, 1261, 1273, 1313], "highest_longitudinal_frequency_at_gamma_cm-1": 1323, "frequencies_at_zone_boundary_cm-1": {"q = (1, 0, 0) ≡ (0, 1, 0)": [34, 42, 47, 60, 63, 87, 90, 93, 94, 101, 115, 139, 140, 150, 173, 177, 189, 197, 202, 202, 211, 214, 224, 226, 238, 249, 258, 269, 271, 276, 283, 301, 307, 336, 376, 420, 574, 584, 590, 594, 598, 614, 743, 756, 757, 918, 920, 921, 1217, 1221, 1249, 1289, 1307, 1323], "q = (1, 0, 1/2) ≡ (0, 1, 1/2)": [39, 77, 86, 89, 90, 105, 107, 110, 128, 140, 147, 151, 154, 157, 160, 187, 188, 200, 203, 208, 212, 220, 225, 244, 246, 249, 260, 265, 270, 278, 280, 303, 317, 352, 367, 451, 573, 581, 588, 591, 595, 603, 765, 770, 771, 915, 916, 918, 1201, 1216, 1229, 1231, 1253, 1263], "q = (1/2, 1/2, 0)": [42, 50, 59, 61, 63, 71, 86, 92, 94, 110, 117, 131, 145, 154, 159, 172, 178, 188, 198, 209, 213, 222, 224, 225, 227, 252, 263, 268, 275, 279, 294, 300, 307, 336, 349, 441, 578, 579, 587, 596, 603, 611, 743, 756, 757, 918, 919, 922, 1216, 1228, 1237, 1285, 1320, 1327], "q = (1/2, 1/2, 1/2)": [52, 61, 81, 88, 95, 108, 109, 112, 127, 136, 140, 148, 159, 176, 180, 183, 185, 188, 194, 205, 215, 223, 227, 243, 247, 250, 254, 265, 269, 278, 286, 308, 311, 346, 370, 452, 573, 583, 585, 593, 594, 603, 765, 770, 771, 915, 916, 917, 1201, 1220, 1225, 1233, 1257, 1258], "q = (0, 0, 1/2)": [57, 75, 85, 88, 97, 98, 105, 122, 126, 133, 141, 156, 160, 163, 169, 185, 186, 192, 197, 206, 208, 218, 232, 247, 248, 252, 252, 262, 271, 273, 295, 303, 318, 339, 373, 452, 573, 580, 585, 595, 596, 601, 766, 769, 771, 916, 916, 917, 1201, 1220, 1224, 1233, 1253, 1262]}, "dispersion_cm-1": {"(ζ, 0, 0)": {"ζ = 0": [0, 0, 0, 51, 71, 82, 86, 92, 98, 101, 116, 132, 153, 158, 162, 181, 187, 192, 200, 207, 216, 221, 225, 226, 229, 251, 262, 265, 273, 274, 287, 298, 307, 343, 345, 447, 578, 580, 584, 597, 601, 611, 743, 756, 757, 919, 920, 921, 1224, 1228, 1261, 1272, 1313, 1320], "ζ = 1/2*": [31, 52, 52, 60, 71, 75, 84, 92, 95, 110, 117, 132, 149, 151, 159, 171, 179, 188, 200, 210, 213, 220, 225, 225, 228, 252, 263, 270, 274, 278, 296, 299, 307, 334, 349, 441, 577, 581, 585, 597, 603, 612, 743, 756, 757, 918, 919, 922, 1220, 1226, 1236, 1285, 1320, 1327], "ζ = 1": [34, 42, 47, 60, 63, 87, 90, 93, 94, 101, 115, 139, 140, 150, 173, 177, 189, 197, 202, 202, 211, 214, 224, 226, 238, 249, 258, 269, 271, 276, 283, 301, 307, 336, 376, 420, 574, 584, 590, 594, 598, 614, 743, 756, 757, 918, 920, 921, 1217, 1221, 1249, 1289, 1307, 1323]}, "(0, ζ, 0)": {"ζ = 0": [0, 0, 0, 52, 71, 82, 85, 94, 98, 105, 116, 133, 149, 162, 170, 177, 192, 198, 206, 207, 212, 216, 225, 225, 238, 251, 252, 269, 272, 275, 283, 300, 307, 330, 381, 418, 579, 582, 584, 595, 603, 610, 743, 757, 757, 919, 920, 921, 1199, 1246, 1261, 1273, 1306, 1323], "ζ = 1/2*": [21, 31, 51, 54, 66, 70, 87, 89, 94, 105, 125, 136, 142, 160, 167, 182, 188, 197, 202, 205, 213, 215, 224, 226, 238, 250, 255, 269, 272, 275, 283, 301, 307, 334, 378, 419, 576, 582, 588, 594, 600, 612, 743, 756, 757, 918, 920, 921, 1205, 1238, 1250, 1284, 1306, 1323], "ζ = 1": [34, 42, 47, 60, 63, 87, 90, 93, 94, 101, 115, 139, 140, 150, 173, 177, 189, 197, 202, 202, 211, 214, 224, 226, 238, 249, 258, 269, 271, 276, 283, 301, 307, 336, 376, 420, 574, 584, 590, 594, 598, 614, 743, 756, 757, 918, 920, 921, 1217, 1221, 1249, 1289, 1307, 1323]}, "(0, 0, ζ)": {"ζ = 0": [0, 0, 0, 51, 71, 82, 87, 92, 99, 101, 116, 132, 155, 158, 162, 177, 187, 198, 203, 207, 213, 222, 225, 229, 243, 251, 254, 262, 273, 274, 287, 287, 300, 345, 407, 424, 578, 580, 584, 596, 601, 610, 746, 756, 769, 919, 920, 921, 1199, 1228, 1261, 1270, 1274, 1313], "ζ = 1/4*": [40, 54, 55, 77, 93, 102, 105, 115, 126, 129, 137, 138, 150, 163, 167, 177, 177, 180, 192, 198, 211, 215, 229, 237, 247, 250, 251, 263, 277, 282, 288, 303, 312, 342, 397, 430, 574, 582, 583, 595, 600, 607, 756, 763, 771, 915, 917, 920, 1199, 1226, 1242, 1244, 1270, 1283], "ζ = 1/2": [57, 75, 85, 88, 97, 98, 105, 122, 126, 133, 141, 156, 160, 163, 169, 185, 186, 192, 197, 206, 208, 218, 232, 247, 248, 252, 252, 262, 271, 273, 295, 303, 318, 339, 373, 452, 573, 580, 585, 595, 596, 601, 766, 769, 771, 916, 916, 917, 1201, 1220, 1224, 1233, 1253, 1262]}}, "density_of_states": {"bin_width_cm-1": 100, "percent_of_modes": [12, 24, 22, 7, 2, 9, 2, 6, 0, 6, 0, 0, 10, 1]}, "mean_frequency_cm-1": 429, "mean_frequency_by_element_cm-1": {"Sr": 141, "La": 130, "B": 889, "O": 436}, "debye_temperature_of_the_mean_frequency_K": 822, "widest_gap_cm-1": 276, "branch_groups": [{"branches": 33, "range_cm-1": [0, 318], "kinetic_energy_percent": {"O": 50, "Sr": 36}}, {"branches": 3, "range_cm-1": [330, 452], "kinetic_energy_percent": {"O": 90}}, {"branches": 6, "range_cm-1": [571, 614], "kinetic_energy_percent": {"O": 92}}, {"branches": 3, "range_cm-1": [743, 773], "kinetic_energy_percent": {"B": 79, "O": 21}}, {"branches": 3, "range_cm-1": [913, 923], "kinetic_energy_percent": {"O": 100}}, {"branches": 6, "range_cm-1": [1199, 1327], "kinetic_energy_percent": {"B": 74, "O": 26}}], "zero_point_energy_meV_per_atom": 79.7, "vibrational_free_energy_meV_per_atom": {"50 K": 79, "100 K": 77, "200 K": 66, "298 K": 47, "600 K": -44, "1000 K": -217}, "vibrational_entropy_J_per_K_mol_atoms": {"50 K": 2.1, "100 K": 6.6, "200 K": 15.0, "298 K": 21.5, "600 K": 35.5, "1000 K": 47.2}, "isochoric_heat_capacity_J_per_K_mol_atoms": {"50 K": 4.0, "100 K": 9.3, "200 K": 14.8, "298 K": 17.8, "600 K": 22.0, "1000 K": 23.7}, "isochoric_specific_heat_at_298_K_J_per_g_K": 0.469, "mean_on_site_force_constant_N_per_m": {"Sr": 128, "La": 190, "B": 604, "O": 267}, "rms_displacement_along_one_axis_at_298_K_Å": {"Sr": 0.101, "La": 0.091, "B": 0.089, "O": 0.117}, "rms_displacement_along_one_axis_at_0_K_Å": {"Sr": 0.042, "La": 0.036, "B": 0.054, "O": 0.064}, "rms_displacement_by_axis_at_298_K_Å": {"Sr": {"a": 0.095, "b": 0.114, "c": 0.091}, "La": {"a": 0.082, "b": 0.112, "c": 0.073}, "B": {"a": 0.088, "b": 0.089, "c": 0.089}, "O": {"a": 0.113, "b": 0.123, "c": 0.115}}}, "ground_state": {"method": "r²SCAN", "program": "dft", "energy_above_hull_meV_per_atom": 9, "magnetic_order": "none"}, "notes_on_the_results": {"notes": ["The zone's boundary is listed only where a wave doubles the cell. The softest mode there has 69% of its kinetic energy on Sr and 27% on O, and moves the atoms mostly along c. O moves furthest."]}, "run_times": {"this_property": ["r²SCAN single point, 59 runs (18 atoms, 48 k-points): 18 to 27 s each on 4 vCPUs (AMD EPYC), summing to 23 min.", "r²SCAN single point, 195 runs (36 atoms, 24 k-points): 11 to 30 s each on 16 vCPUs, summing to 49 min.", "r²SCAN DFPT permittivity and Born charges with their ground state (18 atoms, 45 k-points, further k-points of its own for the field's response): 4 s on one H100 GPU.", "phonopy, phonon spectrum and thermal properties from given force constants (18 atoms): 6 s on 4 vCPUs (AMD EPYC).", "phonopy, phonon density of states from given force constants (18 atoms): 4 s on 4 vCPUs (AMD EPYC).", "phonopy, phonon dispersion from given force constants (18 atoms): 2 s on 4 vCPUs (AMD EPYC).", "Together these used 15 vCPU-hours and 4 s of an H100."]}}